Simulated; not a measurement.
{"formula": "RbErBeSe3", "space_group": "Cmcm", "property": "electric field gradients and quadrupole couplings", "method": {"name": "r²SCAN+rVV10", "program": "our DFT code", "known_error": "In our tests on 74 crystals, 83 quadrupole couplings of various elements lay typically 10% from the measured ones, and within 25% four times in five, though small ones can be far off."}, "notes": ["The gradients are for atoms at rest. Vzz is the tensor's principal value of largest size. A coupling is the size of eQVzz/h, for the isotope's tabulated quadrupole moment Q (Stone, IAEA, INDC(NDS)-0833, 2021). A site's number counts its element's sites in the structure's order.", "Any hyperfine field from the 4f moments of Er is left out.", "The remaining notes are on the crystal's structure and ground state.", "Er is calculated as trivalent, with its 4f electrons held in the core, so their moment and levels are left out. Its PAW file is pslibrary's, regenerated with an added f projector that was set by agreement with VASP.", "The gap in r²SCAN+rVV10 is usually too narrow, but the 4f levels that are left out, above all Pr's and Tb's, can really lie inside a wide gap, and make the real one narrower still."], "structure": {"cell": {"a": 3.979, "b": 14.991, "c": 10.656}, "sites": [["Rb", "4c", 0, 0.2611, 0.25], ["Er", "4a", 0, 0, 0], ["Be", "4c", 0, 0.5417, 0.25], ["Se", "4c", 0, 0.9476, 0.25], ["Se", "8f", 0, 0.379, 0.5737]], "relaxed_in": "r²SCAN+rVV10", "starting_structure": "a calculated one from the Open Quantum Materials Database"}, "values": {"sites": {"Rb": {"Vzz_1e21_V_per_m2": -2.23, "asymmetry": 0.71, "Vzz_axis": "along b", "isotope": "87Rb", "quadrupole_coupling_size_MHz": 7.2, "highest_NQR_line_MHz": 3.89}, "Er": {"Vzz_1e21_V_per_m2": null}, "Be": {"Vzz_1e21_V_per_m2": -0.36, "asymmetry": 0.49, "isotope": "9Be", "quadrupole_coupling_size_MHz": 0.46, "highest_NQR_line_MHz": 0.239}, "Se1": {"Vzz_1e21_V_per_m2": 12.0, "asymmetry": 0.42}, "Se2": {"Vzz_1e21_V_per_m2": 11.4, "asymmetry": 0.18}}}, "ground_state": {"method": "r²SCAN+rVV10", "program": "our DFT code", "energy_above_hull_meV_per_atom": 26, "magnetic_order_without_4f_moments": "none"}, "notes_on_the_results": {"notes": ["In 10²¹ V/m², Vzz comes out as +6.96 (asymmetry 0.26) at Er. That isn't given as a value, since the 4f electrons are frozen as a round shell, which leaves out their own gradient."]}, "run_times": {"this_property": ["Our DFT code, r²SCAN+rVV10 single point with electric field gradients (12 atoms, 144 k-points): 21 s on 4 vCPUs (AMD EPYC)."]}}